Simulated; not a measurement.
{"formula": "HgAl2Se4", "space_group": "I-4", "property": "point defect", "of": {"defect": "Si on Al's site", "site": ["Al", "2c", 0, 0.5, 0.25]}, "method": {"name": "r²SCAN supercell at one k-point, searched from several starting structures in PBEsol, corrected for its size, and set against HSE06's band edges", "program": "VASP 6.6.1, with our DFT code for the band edges and the permittivity, and pydefect 0.10.1 for the correction"}, "notes": ["Charges from +1 to −1 were calculated, in a supercell of 56 atoms whose images lie 11.6 Å apart. There, at one mean-value k-point, away from Γ, VASP relaxed twelve defect structures with PBEsol, and then, with r²SCAN, the best at each charge that the defect held. A relaxation stops, often at its first step in the second functional, once it is predicted to gain under 4 meV more in the first or 8 meV in the second, and that gain is counted. One that runs out of steps may have up to 50 meV left. The size correction (after Kumagai and Oba) uses a static permittivity of 10.0 to 11.5 by axis. Of two sites it is on the one that is lowest at a charge of +1, by 0.00 eV in PBEsol. Its other charges were started only there, and on another site its levels may differ.", "The remaining notes are on the crystal's structure and ground state.", "The gap in r²SCAN is typically 20 to 30% too narrow, by our tests.", "With spin–orbit coupling a gap in r²SCAN is usually too narrow, so it needn't be nearer the real one than the gap without."], "caution": "Some of these results are doubtful; see the notes after them.", "values": {"host_band_gap_eV": 2.41, "stable_charges": [1, 0], "transition_levels": [{"charges": "+1/0", "above_valence_band_eV": 2.39, "below_conduction_band_eV": 0.02, "kind": "shallow donor"}], "formation_energy_with_fermi_level_at_valence_band_top_eV": {"+1": -1.19, "0": 1.2, "-1": 4.23}, "formation_energy_with_fermi_level_in_mid_gap_eV": 0.02, "growth_for_these_energies": {"favours_the_defect": "most", "chemical_potentials_from_elements_at_0_K_eV": {"Si": -0.01, "Al": -1.36}, "in_equilibrium_with": ["elemental Hg", "solid SiSe₂ from the Materials Project"]}}, "structure": {"cell": {"a": 5.811, "c": 10.819}, "sites": [["Hg", "2a", 0, 0, 0], ["Al", "2b", 0, 0, 0.5], ["Al", "2c", 0, 0.5, 0.25], ["Se", "8g", 0.2279, 0.2307, 0.6377]], "relaxed_in": "r²SCAN", "starting_structure": "a measured one from the Crystallography Open Database"}, "ground_state": {"method": "r²SCAN", "program": "our DFT code", "energy_above_hull_meV_per_atom": 0, "magnetic_order": "none"}, "notes_on_the_results": {"notes": ["Aligned by the mean electrostatic potential, HSE06's valence-band top lies 0.31 eV below r²SCAN's, and its conduction-band bottom 0.17 eV above r²SCAN's, whose gap is 1.93 eV with the supercell's settings. These values leave out spin–orbit coupling, which narrows the ground state's gap by 0.12 eV. Unless it is said below, a deep level stays put while those edges move, so its depth changes by that edge's shift.", "The level (+1/0) is shallow: no deeper state of its electron was found by a search that began in PBEsol, and a hydrogen-like model with a calculated band mass of 0.21 free-electron masses binds it by roughly 0.024 eV. No negative state was found to be stable in the gap (though the crossing (+1/−1) lies only 0.30 eV inside the conduction band).", "At a charge of +1, it has 4 Se at 2.30 Å, where Al had 4 Se at 2.40 Å.", "At a charge of −1 it or the atoms near it can rearrange, but the best such structure that was found misses being stable by 0.62 eV where it comes nearest: it has 4 Se at 2.50 to 2.77 Å, where Al had 4 Se at 2.40 Å, and lies 0.3 Å off the site.", "With the Fermi level less than 1.19 eV above the valence-band top its energy is below zero, so it would form until it had pushed the Fermi level back.", "Only the nearest neighbours are listed, so longer bonds may be left out. HSE06 often makes so wide a gap too narrow, by a few tenths of an eV or, in the widest, by over 2 eV, so levels may lie further from one edge or both than is given, and one just inside the true gap may be missed. The edges' error also passes into the formation energies of charged states, and of those with a shallow or localised carrier.", "The remaining notes are on the crystal's structure and ground state.", "Learned potentials relaxed some other structures of this formula and put them higher, and DFT didn't calculate them, so one may still be lower."], "on_the_method": {"known_error": "Twenty donors' levels were 0.15 eV from measured ones on average, but the seven deeper than 0.1 eV were 0.4 off and the worst 1.4; formation energies were 0.5 eV off for Schottky and Frenkel pairs, nearly all in halides, and a like calculation of neutral oxygen vacancies was 0.8 eV off."}}, "run_times": {"this_property": ["Our DFT code, r²SCAN single point (7 atoms, 4×4×4 k-mesh): 8 s on 4 vCPUs (Intel Xeon).", "Our DFT code, HSE06 single point with band energies (7 atoms, 4×4×4 k-mesh, bands at 1 k-point): 36 s on 16 vCPUs (Intel Xeon).", "Our DFT code, r²SCAN single point with band energies (7 atoms, 5×5×5 k-mesh, bands at 4 k-points): 9 s on 4 vCPUs (Intel Xeon).", "Our DFT code, r²SCAN DFPT Γ-point phonons, permittivity and Born charges with their ground state (7 atoms, 75 k-points, 7×7×7 k-mesh for the density and further k-points of its own for the field's response): 49 s on 16 vCPUs (AMD EPYC).", "pydefect, finite-size charge corrections, 14 runs: 2 to 3 s each on 4 vCPUs (AMD EPYC), summing to 30 s.", "Its runs, timed or not, include those on the perfect crystal, and any on an element, but not those behind its hull of competing phases."]}}